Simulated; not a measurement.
{"formula": "CrFe4Pt", "space_group": "F-43m", "property": "magnetocrystalline anisotropy and orbital moments", "method": {"name": "r²SCAN with spin–orbit coupling, by second variation with a local stand-in for r²SCAN's exchange–correlation kernel in the spins' response", "program": "dft", "known_error": "We haven't tested its orbital moments against measurements."}, "notes": ["Orbital moments are means over a site's atoms, within atomic spheres, in second variation, and positive where parallel to the atom's spin.", "The finest k-mesh has 512 points, with 55 empty bands and a smearing of 0.1 eV.", "The remaining notes are on the crystal's structure and ground state.", "r²SCAN puts the magnetic metals Cr, Fe and Co too low in energy beside many of their compounds, so one that has been made can seem unstable, most of all where that element is among its competing phases.", "r²SCAN can give a metal moments that are too large, or that the real one lacks, and can choose the wrong order."], "values": {"anisotropy_constant_MJ_per_m3": null, "spin_magnetisation_T": 1.09, "orbital_moments_μB": {"spins along a": {"Cr": 0.015, "Fe": 0.04, "Pt": 0.083}}}, "structure": {"cell": {"a": 6.759}, "sites": [["Cr", "4a", 0, 0, 0], ["Fe", "16e", 0.625, 0.625, 0.625], ["Pt", "4c", 0.25, 0.25, 0.25]], "relaxed_in": "r²SCAN", "starting_structure": "a calculated one from the Alexandria database"}, "ground_state": {"method": "r²SCAN", "program": "dft", "energy_above_hull_meV_per_atom": 93, "magnetic_order": "ferrimagnetic"}, "notes_on_the_results": {"notes": ["In the calculated order, spins are parallel out to 2.39 Å, and opposed in all of the Cr–Fe pairs at 2.80 Å. The real crystal's pattern can be another.", "Spin–orbit coupling is added to the collinear state by second variation. In r²SCAN the spin moments within atomic spheres are Cr −3.45, Fe 2.72, Pt 0.33 μB.", "The crystal and its order are cubic, so to second order in the coupling no direction is favoured. The fourth-order constant that is left isn't calculated. In a metal it is usually some hundredths of a MJ/m³, but can be much more where an atom has a large orbital moment."]}, "run_times": {"this_property": ["r²SCAN single point with force-theorem magnetic anisotropy (6 atoms, 8×8×8 k-mesh, spin-polarised): 41 s on 4 vCPUs (Intel Xeon)."]}}